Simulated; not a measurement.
{"property": "core-level binding energies and their shifts (XPS)", "surface": "TiN(111), with a full layer of O in the places of the next N, and H on one O in three", "species": "Hhfac (hexafluoroacetylacetone (enol)), adsorbed whole. 1 of its O is bonded to 1 Ti of the surface; 1 of its C is bonded to 1 Ti of the surface. It accepts 1 hydrogen bond. Within the slab 3 Ti–N bonds opened.", "structure_from": "r²SCAN+rVV10 in our DFT code relaxed it, after a search with a learned potential. It's the lowest structure found in which the adsorbate stays whole, and its reactions, which may lead lower, weren't searched for. In that functional it lies at -1.33 eV from the clean slab and the free adsorbate.", "series": ["Core levels after adsorption of the β-diketones on TiN(111), with a full layer of O in the places of the next N, and H on one O in three, changing the end groups", "Core levels after adsorption of Hhfac on the metals, nitrides and oxides that meet in selective deposition, changing the surface", "Core levels after adsorption of Hhfac on TiN(111), changing how the surface is ended"], "slab": "The slab was cut from the bulk crystal, with 7 atomic layers, of which 4 are Ti. The lowest 3 are held at the bulk's places. A held layer of O covers its back. Here its cell has 48 Ti, 36 N, 26 O, 6 H, 5 C and 6 F in all, on 0.93 nm², which makes 1.08 of the added species per nm². The full, ordered layer is an idealised ending.", "definition": "A binding energy is the energy that takes one electron out of that atom's core shell, with the other electrons relaxed and the nuclei held, as in the main line of an X-ray photoelectron spectrum (XPS). It counts from the Fermi level. For a shift from a gas, the clean face's work function is added. A shift is this line less the other, so that a positive one is a higher binding energy. Its initial-state part is the change in the depth of the shell's Kohn–Sham level without a hole, and its final-state part is the rest, which is negative where the hole is better screened. Satellites, multiplets and vibrations are left out.", "method": "Plane-wave PAW DFT in VASP 6.6.1, in r²SCAN, RPBE and PBEsol, all on that one structure, with a cutoff of 450 eV, real-space projectors, Gaussian smearing of 0.15 eV, a shifted 3×3 mesh, and the Coulomb kernel cut off across the vacuum. The PAW files are Ti_sv, N_GW, O, H, C and F. Each energy is the difference of two self-consistent total energies, with and without the hole (ΔSCF). The hole is spherical and has no spin, and the rest of the core is frozen. The runs have no spin. The electron goes to the Fermi level. Our own classical correction, for a charge and its mirror image with the calculated dipole, takes out the repulsion of the hole's periodic images. Charges are Bader's, from critic2, and count the hole's own. They're only a rough guide to a shift, since a hole makes its atom's basin swell, and the border between two atoms of one element moves easily. So a species' gain of Bader electrons overstates what the hole draws from the slab, most of all where its atom is bonded to the surface. A bond here is a distance within about 0.4 Å of the sum of two covalent radii.", "scale": "The calculation gives only differences, so each functional is made to match one measured line of each element, which no shift depends on: O 1s at 539.9 eV in H2O gas (as given by Ozaki et al., 2016); C 1s at 290.84 eV in CH4 gas (as given by Wang and Chong, 2025); F 1s at 694.31 eV in HF gas (as given by Beach, 1985); Ti 2p3/2 at 453.8 eV from the Fermi level in titanium (as given by the X-Ray Data Booklet); N 1s at 405.52 eV in NH3 gas (as given by Jana and Herbert, 2023).", "known_errors": "Our lab check was on faces of metals, clean and with atoms or small molecules. r²SCAN missed 19 measured shifts of the substrate's own top atoms by 0.07 eV on average, or 20% of their mean size (RPBE by 0.06 eV and PBEsol by 0.06 eV), and by 0.1 at most, and had the right sign in 15 of the 15 of 0.2 eV or more. It missed 34 binding energies by 0.20 eV on average, or 0.05% (RPBE by 0.26 eV and PBEsol by 0.27 eV), and by 0.7 at most. In a change of those from one species or surface to another it missed by 0.29 eV, or 23% of the changes' mean size. That met our own marks. It had no case like this one, with such a species on this sort of substrate, so these values' errors may be larger. The scale of Ti is set in a metallic crystal, and carries over to other materials less well. On such scales r²SCAN's binding energies of gases were off from measurements by -0.1 to +0.1 eV for Sn, -1.2 to -0.3 eV for Ti, -1.1 to -0.3 eV for Cr, +0.3 to +0.4 eV for Fe and +0.2 to +0.9 eV for Co (at most 0.3%), and no other element was tested. A distance between such a line and another element's has that error too, and shifts between like compounds should be surer. On the molecules by which we chose the PAW files, r²SCAN's shifts differed on average from those of all-electron PySCF, whose whole core relaxes, by 0.03 eV for O (2%; 8 molecules; 0.05 eV in the final-state part alone), 0.05 eV for C (1%; 10 molecules; 0.03 eV in the final-state part alone), 0.03 eV for F (3%; 8 molecules; 0.01 eV in the final-state part alone), 0.09 eV for Ti (3%; 3 molecules; 0.10 eV in the final-state part alone) and 0.04 eV for N (1%; 8 molecules; 0.02 eV in the final-state part alone). In tests on Al, Cu or Ru, a line moved by 0.02 eV on average and 0.07 at most with the holes twice as far apart, at the same coverage (6 holes, in PBEsol); by 0.01 eV on average and 0.02 at most with a finer k-mesh (6 holes, in PBEsol); by 0.04 eV on average and 0.14 at most with a cutoff of 600 eV and exact projectors (6 holes, in r²SCAN). At the top of a tall species the holes' distance moved one by 0.11 eV. No thicker slab of a metal was tested. No shift of a surface species from a free molecule was checked against measurements, and such a one also has the error of the face's vacuum level. The lines are for this coverage, and include the field of the species in the other cells. In three PBEsol tests outside metals, a quarter of the coverage moved a line by 0.14 to 0.37 eV, or 14 to 27% of the species' change to the vacuum level. A line also depends on its structure: bonds 0.02 Å shorter moved one molecule's Hf 4f by 0.22 eV.", "substrate": {"about": "Its own lines are of a hole in a supercell of 128 atoms of the bulk crystal, at the slab's calculated lattice. The scales' crystals have lattices of their own, so even a pure metal's line can differ a little from the one that sets its scale.", "binding_energy_eV": {"Ti 2p3/2": {"r²SCAN": 454.73, "RPBE": 454.75, "PBEsol": 454.76}, "N 1s": {"r²SCAN": 397.22, "RPBE": 397.22, "PBEsol": 397.43}}, "clean_face's_work_function_eV": {"r²SCAN": 3.48, "RPBE": 3.35, "PBEsol": 3.56}, "work_function_with_the_species_in_r²SCAN_eV": 5.06}, "lines": [{"line": "O 1s", "atom": "O1", "which_is": "O in Hhfac, bonded to C, and to Ti of the surface", "atoms_like_it_with_itself": 1, "bond_lengths_ang": {"C": [1.39], "surface Ti": [1.9]}, "hydrogen_bonds": ["accepted from O, 1.89 Å from the H"], "height_over_the_clean_face's_outermost_heavy_atom_ang": 2.4, "binding_energy_eV": {"r²SCAN": 531.56, "RPBE": 531.45, "PBEsol": 531.6}, "shifts": [{"from": "free Hhfac's O bonded to C", "eV": {"RPBE": -3.89, "PBEsol": -3.79}, "initial-state_part_in_r²SCAN_eV": -1.66, "final-state_part_in_r²SCAN_eV": -2.2}], "in_r²SCAN": {"bader_charge_without_and_with_the_hole_e": [-1.1, -0.69], "species'_gain_of_bader_electrons_with_the_hole": 0.54, "correction_for_the_hole's_images_already_included_eV": -0.11}}, {"line": "C 1s", "atom": "C2", "which_is": "C in Hhfac, bonded to O and 2 C, and to Ti of the surface", "atoms_like_it_with_itself": 1, "bond_lengths_ang": {"O": [1.39], "C": [1.46, 1.5], "surface Ti": [2.07]}, "height_over_the_clean_face's_outermost_heavy_atom_ang": 2.6, "binding_energy_eV": {"r²SCAN": 285.67, "RPBE": 285.54, "PBEsol": 285.67}, "shifts": [{"from": "free Hhfac's C bonded to O and 2 C (the one at 294.47 eV in r²SCAN, 1.23, 1.43 and 1.54 Å from its heavy neighbours)", "eV": {"r²SCAN": -5.32, "RPBE": -5.21, "PBEsol": -5.13}, "initial-state_part_in_r²SCAN_eV": -2.94, "final-state_part_in_r²SCAN_eV": -2.38}], "in_r²SCAN": {"bader_charge_without_and_with_the_hole_e": [0.37, -0.59], "species'_gain_of_bader_electrons_with_the_hole": 0.59, "correction_for_the_hole's_images_already_included_eV": -0.13}}, {"line": "F 1s", "atom": "F3", "which_is": "F in Hhfac, bonded to C", "atoms_like_it_with_itself": 6, "bond_lengths_ang": {"C": [1.35]}, "height_over_the_clean_face's_outermost_heavy_atom_ang": 3.2, "binding_energy_eV": {"r²SCAN": 687.97, "RPBE": 687.85, "PBEsol": 687.84}, "shifts": [{"from": "free Hhfac's F bonded to C (the mean of 6 such atoms, at 694.49 eV in r²SCAN, which lie from 694.41 to 694.63)", "eV": {"r²SCAN": -3.03, "RPBE": -3.06, "PBEsol": -3.05}, "initial-state_part_in_r²SCAN_eV": -1.66, "final-state_part_in_r²SCAN_eV": -1.37}], "in_r²SCAN": {"bader_charge_without_and_with_the_hole_e": [-0.67, 0.05], "species'_gain_of_bader_electrons_with_the_hole": 0.41, "range_of_the_like_atoms'_initial-state_shifts_from_this_one_eV": [-0.23, 0.14], "correction_for_the_hole's_images_already_included_eV": -0.31}}, {"line": "O 1s", "atom": "O4", "which_is": "O in Hhfac, bonded to H and C", "atoms_like_it_with_itself": 1, "bond_lengths_ang": {"H": [0.98], "C": [1.36]}, "hydrogen_bonds": ["accepted from O, 1.94 Å from the H", "donated to O, 1.89 Å from the H"], "height_over_the_clean_face's_outermost_heavy_atom_ang": 2.5, "binding_energy_eV": {"r²SCAN": 533.6, "RPBE": 533.49, "PBEsol": 533.5}, "shifts": [{"from": "free Hhfac's O bonded to H and C", "eV": {"r²SCAN": -3.35, "RPBE": -3.38, "PBEsol": -3.34}, "initial-state_part_in_r²SCAN_eV": -1.78, "final-state_part_in_r²SCAN_eV": -1.57}], "in_r²SCAN": {"bader_charge_without_and_with_the_hole_e": [-1.22, -0.76], "species'_gain_of_bader_electrons_with_the_hole": 0.47, "correction_for_the_hole's_images_already_included_eV": -0.14}}, {"line": "C 1s", "atom": "C5", "which_is": "C in Hhfac, bonded to 2 C and O", "atoms_like_it_with_itself": 1, "bond_lengths_ang": {"C": [1.34, 1.5], "O": [1.36]}, "height_over_the_clean_face's_outermost_heavy_atom_ang": 2.9, "binding_energy_eV": {"r²SCAN": 286.12, "RPBE": 285.95, "PBEsol": 286.08}, "shifts": [{"from": "free Hhfac's C bonded to O and 2 C (the one at 294.33 eV in r²SCAN, 1.31, 1.36 and 1.52 Å from its heavy neighbours)", "eV": {"r²SCAN": -4.72, "RPBE": -4.7, "PBEsol": -4.63}, "initial-state_part_in_r²SCAN_eV": -2.48, "final-state_part_in_r²SCAN_eV": -2.24}], "in_r²SCAN": {"bader_charge_without_and_with_the_hole_e": [0.54, -0.57], "species'_gain_of_bader_electrons_with_the_hole": 0.69, "correction_for_the_hole's_images_already_included_eV": -0.07}}, {"line": "C 1s", "atom": "C6", "which_is": "C in Hhfac, bonded to 3 F and C", "atoms_like_it_with_itself": 2, "bond_lengths_ang": {"F": [1.34, 1.35, 1.36], "C": [1.5]}, "height_over_the_clean_face's_outermost_heavy_atom_ang": 3.3, "binding_energy_eV": {"r²SCAN": 291.94, "RPBE": 291.6, "PBEsol": 291.62}, "shifts": [{"from": "free Hhfac's C bonded to 3 F and C (the one at 298.76 eV in r²SCAN, 1.32, 1.34, 1.35 and 1.54 Å from its heavy neighbours)", "eV": {"r²SCAN": -3.33, "RPBE": -3.38, "PBEsol": -3.37}, "initial-state_part_in_r²SCAN_eV": -1.71, "final-state_part_in_r²SCAN_eV": -1.62}], "in_r²SCAN": {"bader_charge_without_and_with_the_hole_e": [1.76, 0.77], "species'_gain_of_bader_electrons_with_the_hole": 0.53, "range_of_the_like_atoms'_initial-state_shifts_from_this_one_eV": [0.0, 0.23], "correction_for_the_hole's_images_already_included_eV": -0.22}}, {"line": "C 1s", "atom": "C7", "which_is": "C in Hhfac, bonded to H and 2 C", "atoms_like_it_with_itself": 1, "bond_lengths_ang": {"H": [1.08], "C": [1.34, 1.46]}, "height_over_the_clean_face's_outermost_heavy_atom_ang": 3.0, "binding_energy_eV": {"r²SCAN": 284.82, "RPBE": 284.68, "PBEsol": 284.76}, "shifts": [{"from": "free Hhfac's C bonded to H and 2 C", "eV": {"r²SCAN": -3.49, "RPBE": -3.55, "PBEsol": -3.49}, "initial-state_part_in_r²SCAN_eV": -1.59, "final-state_part_in_r²SCAN_eV": -1.9}], "in_r²SCAN": {"bader_charge_without_and_with_the_hole_e": [0.03, -1.24], "species'_gain_of_bader_electrons_with_the_hole": 0.67, "correction_for_the_hole's_images_already_included_eV": -0.09}}, {"line": "Ti 2p3/2", "atom": "Ti8", "which_is": "surface Ti bonded to 3 O, and to O and C of the species", "atoms_like_it_with_itself": 1, "bond_lengths_ang": {"O": [1.81, 1.88, 2.05], "species O": [1.9], "species C": [2.07]}, "height_over_the_clean_face's_outermost_heavy_atom_ang": 0.7, "binding_energy_eV": {"r²SCAN": 455.55, "RPBE": 455.45, "PBEsol": 455.42}, "shifts": [{"from": "the substrate's own line", "eV": {"r²SCAN": 0.82, "RPBE": 0.7, "PBEsol": 0.66}, "initial-state_part_in_r²SCAN_eV": 0.41, "final-state_part_in_r²SCAN_eV": 0.41}], "in_r²SCAN": {"bader_charge_without_and_with_the_hole_e": [2.06, 1.72], "correction_for_the_hole's_images_already_included_eV": 0.0}}], "agreement_of_the_functionals": {"shifts_whose_sign_they_agree_on": 8, "shifts_whose_sign_they_disagree_on": 0, "their_mean_span": "0.09 eV, or 3% of the shifts' mean size"}, "clean_face's_top_atoms'_binding_energies_in_r²SCAN_eV": ["O bonded to H and 3 Ti, 0.0 Å deep: 532.67", "Ti bonded to 3 O and 3 N, 1.1 Å deep: 455.04", "O bonded to 3 Ti, 0.1 Å deep: 530.14", "Ti bonded to 6 N, 3.6 Å deep: 454.60"], "structure": {"about": "In Å, with z along the outward normal. The atoms with lines are numbered, and the rest of the species and the slab's nearest atoms follow.", "cell_ang": [[10.347, 0.0, 0.0], [-5.174, 8.961, 0.0], [0.0, 0.0, 24.0]], "atoms": ["O1 0.00 0.00 0.00", "C2 -1.29 -0.44 0.24", "F3 -2.59 -2.32 0.82", "O4 -1.06 2.53 0.14", "C5 -2.19 1.86 0.51", "C6 -1.36 -1.77 0.94", "C7 -2.32 0.53 0.59", "Ti8 -0.60 -0.56 -1.71", "C -3.28 2.82 0.86", "F -3.10 3.37 2.07", "F -4.49 2.23 0.86", "F -3.34 3.84 -0.02", "F -0.47 -2.64 0.39", "F -1.08 -1.72 2.25", "H -3.28 0.15 0.94", "H -0.35 1.86 0.03", "O -1.37 0.93 -2.41", "O -1.36 -2.16 -2.37", "H 3.89 -5.30 -1.42", "O 1.39 -0.64 -2.20", "H 1.93 -0.62 -1.39", "H -3.91 -0.59 -1.40", "O 3.85 -5.12 -2.38", "O 1.26 -6.61 -2.51", "O 1.26 -3.60 -2.49", "O 1.25 2.35 -2.48", "H -1.28 -5.07 -1.41", "Ti -3.01 0.90 -3.55", "O -3.92 -0.62 -2.36", "Ti -2.98 -2.14 -3.52", "Ti -0.42 2.29 -3.56", "Ti 2.03 -5.09 -3.45", "N -2.25 -0.62 -4.72", "Ti -0.43 -3.49 -3.52", "N 0.42 0.89 -4.70", "N 0.42 -2.14 -4.70"]}, "run_times": ["the ground state of a slab in VASP, in PBEsol and then RPBE and then r²SCAN (127 atoms): 2,373 s on 16 vCPUs (Intel Xeon).", "a core hole of a slab in VASP, in PBEsol and then RPBE and then r²SCAN, 8 runs (127 atoms): 2,191 to 7,349 s each on 16 vCPUs (AMD EPYC, Intel Xeon)."]}